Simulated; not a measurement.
{"material": "amorphous SiO₂/largely crystalline HfO₂ with an oxide layer of 50% Ce and 50% Te", "family": "dipole layers between amorphous silica and largely crystalline hafnia", "design": {"dopant": "Ce", "codopant": "Te", "share": 50}, "added_cations_1e14_per_cm2": {"Ce": 3.63, "Te": 3.63}, "method": "Learned potentials made this structure. NEP89 quenched the two films, and PET-MAD relaxed them, and then, with every mass set to 25 u, melted the middle of the stack at 5000 K, held it at 3200 K for 4.5 ps, cooled it to 1400 K in 9 ps and then to 100 K, and relaxed it. r²SCAN at 500 eV (PAW, Γ point, dipole correction) then relaxed it for up to 12 steps, towards 0.12 eV/Å. Atoms tagged 0 stayed where the potentials put them, and those tagged 2 moved as one body. The undoped stacks' and crystalline oxides' values were calculated beforehand in the DFT code, with the same PAW files. A threshold shift is the vacuum step of a blank, which is the same stack with a layer of HfO₂, less this stack's.", "check_against_measurements": "This method missed its check: for six elements, differences between mean shifts were 0.32 V off, where 0.25 was allowed and predicting no change gives 0.44. That supports a large change's direction, and not its size. The other quantities are unchecked. No measured shift was compared for Ce. No measured shift was compared for Te.", "limits": "There is no silicon channel, gate metal or fixed charge, and the layer was put at the interface by hand. The potentials have no explicit long-range electrostatics. PET-MAD's energies favour large dipoles more than r²SCAN's do, so it probably exaggerates differences between layers. The slab's free faces can set its gap. The melt's height is fixed by an assumed volume for each oxide, which the added thickness mostly repeats.", "note": "This is one small glass. Its step scatters from glass to glass by 0.6 to 1.2 V, depending on the layer, so only the mean of many is a prediction. A state's shares are as the DFT code divides it among the atoms, and another division would give other shares.", "zero_of_the_shifts": "The blank only adds HfO₂ to HfO₂, which should shift nothing, yet its vacuum step lies 0.26 ± 0.05 V from that of the stack with no layer, for an unknown cause. So the zero of these shifts is unsure by about that much, and those from the blank were mostly more negative than the measured ones.", "threshold_shift_of_all_cells_V": {"mean": -0.607, "standard_error": 0.07, "cells": 121, "mean_from_the_stack_with_no_layer": -0.352}, "r2SCAN": {"vacuum_step_hafnia_less_silica_eV": -1.204, "slab_gap_eV": 1.261, "highest_filled_state_shares": {"O": 0.94, "Si": 0.0, "Hf": 0.05, "Ce": 0.0, "Te": 0.0}, "lowest_empty_state_shares": {"O": 0.03, "Si": 0.0, "Hf": 0.0, "Ce": 0.97, "Te": 0.0}, "threshold_shift_V": -0.654, "largest_force_left_eV_per_angstrom": 0.054, "dopants": {"Ce": {"effective_coordination_number": 4.49, "oxygen_bond_angstrom": 2.219, "share_of_its_oxygens_on_Si": 0.37, "share_of_its_oxygens_on_Hf": 0.42}, "Te": {"effective_coordination_number": 3.35, "oxygen_bond_angstrom": 1.945, "share_of_its_oxygens_on_Si": 0.31, "share_of_its_oxygens_on_Hf": 0.46}}, "Si_O_Si_bridges": 43, "oxygens_on_one_Si": 10, "O_O_bonds": 0}, "structure_from_the_learned_potentials": {"cell_angstrom": [10.5, 10.5, 30.0], "elements": "O O Si O Si O O O O O Si Si O O O O O O O Si O O Si O O O O O Si O O O O Si O Si O Si O O Si O O O Si O O O Si O Si Si Si Si Si O O O O O O O O O Si Si Si Si O Si O Si Hf O O O Hf Hf O O O O O O Hf Hf O O O O O O O O O O O O O O O Hf Hf O O Hf Hf O O Hf Hf O O O Hf O O Hf Hf Hf O Hf O O O O O Hf O O Hf Hf O Hf O O O O Hf Hf O O Hf Hf O Ce Te O Te O Ce Te O O Ce O Te O O O Ce O O O O O O O", "tags": "000100110111100000111011001101010000010101100100101111111100111110000000112212212121222121111221222222112111122221221122112121122211211112121112111111111111111111111111", "positions_angstrom": [[3.497, 2.172, 6.5], [4.709, 10.22, 8.827], [0.591, 2.062, 8.862], [7.578, 2.655, 9.672], [2.102, 1.363, 6.51], [1.678, 7.81, 5.402], [0.794, 2.204, 10.432], [7.451, 2.36, 12.838], [9.574, 1.588, 8.518], [8.523, 0.375, 10.709], [6.763, 4.018, 10.024], [8.742, 5.626, 11.801], [5.662, 3.478, 11.221], [1.025, 2.388, 5.845], [9.637, 4.157, 6.593], [4.038, 8.484, 6.054], [7.383, 0.137, 8.469], [5.687, 0.768, 6.66], [4.672, 8.194, 10.9], [8.045, 3.639, 13.713], [9.818, 6.174, 10.712], [10.448, 8.305, 9.135], [4.612, 1.011, 9.826], [7.485, 5.153, 10.907], [1.365, 6.654, 7.783], [8.922, 6.267, 8.214], [8.246, 8.2, 10.257], [2.286, 7.687, 10.046], [2.509, 8.99, 6.16], [10.093, 9.291, 11.944], [2.26, 10.498, 5.635], [3.214, 1.212, 10.568], [4.19, 7.248, 8.431], [8.236, 1.189, 9.337], [9.948, 6.637, 5.868], [6.011, 10.142, 7.802], [7.526, 5.428, 6.173], [3.828, 7.145, 10.002], [5.747, 3.474, 6.575], [5.73, 7.307, 13.097], [4.978, 2.168, 7.115], [0.885, 2.112, 17.344], [2.563, 3.215, 12.221], [4.911, 2.234, 8.758], [9.001, 5.64, 6.722], [7.546, 9.226, 12.629], [5.216, 6.1, 6.535], [1.629, 1.094, 8.059], [2.028, 1.927, 11.436], [0.963, 3.523, 8.222], [7.259, 7.83, 13.443], [9.326, 7.194, 9.516], [4.422, 8.164, 12.513], [6.015, 2.09, 12.128], [8.574, 9.388, 11.356], [4.004, 5.667, 10.624], [8.848, 3.245, 15.07], [4.969, 1.88, 13.368], [6.573, 4.87, 8.628], [2.074, 9.091, 7.713], [10.059, 0.27, 14.181], [5.785, 0.954, 10.978], [1.422, 0.775, 12.4], [4.4, 9.714, 12.928], [0.463, 10.134, 13.021], [6.244, 4.941, 7.021], [4.938, 7.596, 7.063], [1.471, 7.997, 8.708], [6.199, 8.6, 7.335], [1.042, 6.544, 6.184], [1.518, 5.007, 5.9], [0.704, 3.779, 6.62], [10.04, 8.984, 20.443], [2.692, 7.612, 15.869], [6.468, 6.495, 22.782], [9.968, 3.972, 22.593], [4.55, 6.322, 19.031], [8.218, 5.379, 23.075], [8.214, 9.258, 24.528], [7.115, 9.39, 18.68], [6.468, 3.97, 22.591], [8.369, 7.73, 20.725], [2.968, 6.494, 22.784], [10.212, 10.242, 18.792], [4.718, 5.38, 23.074], [1.216, 0.132, 23.06], [8.221, 6.82, 24.595], [8.235, 10.296, 20.836], [9.967, 1.251, 22.774], [2.783, 10.339, 18.959], [4.659, 7.897, 20.452], [8.454, 5.024, 20.792], [4.419, 5.308, 20.738], [4.715, 9.259, 24.532], [4.718, 6.819, 24.598], [1.218, 5.183, 20.929], [6.465, 9.222, 22.579], [4.716, 4.005, 24.544], [9.968, 6.497, 22.773], [4.716, 1.564, 24.589], [9.968, 9.225, 22.577], [6.469, 7.969, 24.165], [3.266, 9.17, 17.135], [4.774, 10.317, 20.868], [2.968, 9.22, 22.578], [8.446, 6.224, 19.198], [10.093, 3.796, 20.549], [1.332, 2.639, 20.577], [4.925, 10.372, 17.816], [1.217, 5.38, 23.073], [9.968, 7.967, 24.16], [1.218, 4.006, 24.545], [1.217, 1.563, 24.591], [4.02, 4.992, 14.705], [2.968, 7.968, 24.165], [2.967, 1.246, 22.773], [2.854, 7.688, 18.668], [4.724, 1.273, 19.452], [9.968, 2.713, 24.172], [6.467, 2.712, 24.171], [4.49, 2.533, 20.906], [1.199, 1.24, 19.135], [8.216, 4.005, 24.547], [0.569, 4.709, 16.209], [2.966, 3.97, 22.589], [2.706, 5.059, 18.715], [10.212, 4.935, 18.85], [4.716, 0.13, 23.059], [1.213, 6.818, 24.595], [6.467, 1.247, 22.776], [8.208, 0.819, 19.011], [3.078, 3.778, 20.467], [8.217, 1.563, 24.593], [2.958, 9.034, 20.504], [1.175, 10.382, 20.943], [1.28, 7.835, 20.711], [10.038, 7.496, 18.865], [1.216, 9.258, 24.531], [1.223, 6.393, 19.273], [8.217, 0.133, 23.059], [6.533, 6.782, 19.239], [4.471, 9.959, 15.476], [6.573, 8.612, 20.521], [2.967, 2.712, 24.169], [6.798, 4.599, 14.123], [2.624, 3.535, 16.735], [6.326, 9.485, 16.849], [1.784, 10.197, 16.441], [1.323, 7.419, 14.608], [9.561, 2.19, 19.532], [3.969, 4.891, 12.653], [9.469, 3.915, 16.825], [8.18, 5.39, 17.156], [10.431, 8.146, 15.66], [5.93, 5.872, 15.713], [5.196, 7.913, 17.083], [3.676, 0.604, 14.18], [8.36, 6.81, 12.828], [3.244, 7.12, 12.916], [8.328, 0.579, 17.006], [10.208, 10.318, 16.266], [7.224, 7.764, 15.054], [3.152, 2.434, 18.711], [4.998, 5.128, 17.388], [6.55, 1.815, 19.032], [3.52, 2.139, 15.643], [9.151, 4.37, 12.733], [1.572, 9.098, 13.669]]}, "structure_after_r2SCAN": {"cell_angstrom": [10.5, 10.5, 30.0], "elements": "O O Si O Si O O O O O Si Si O O O O O O O Si O O Si O O O O O Si O O O O Si O Si O Si O O Si O O O Si O O O Si O Si Si Si Si Si O O O O O O O O O Si Si Si Si O Si O Si Hf O O O Hf Hf O O O O O O Hf Hf O O O O O O O O O O O O O O O Hf Hf O O Hf Hf O O Hf Hf O O O Hf O O Hf Hf Hf O Hf O O O O O Hf O O Hf Hf O Hf O O O O Hf Hf O O Hf Hf O Ce Te O Te O Ce Te O O Ce O Te O O O Ce O O O O O O O", "tags": "000100110111100000111011001101010000010101100100101111111100111110000000112212212121222121111221222222112111122221221122112121122211211112121112111111111111111111111111", "positions_angstrom": [[3.497, 2.172, 6.5], [4.709, 10.22, 8.827], [0.591, 2.062, 8.862], [7.597, 2.658, 9.664], [2.102, 1.363, 6.51], [1.678, 7.81, 5.402], [0.819, 2.182, 10.434], [7.594, 2.298, 12.732], [9.574, 1.588, 8.518], [8.558, 0.358, 10.692], [6.788, 4.019, 10.015], [8.838, 5.577, 11.735], [5.71, 3.464, 11.23], [1.025, 2.388, 5.845], [9.637, 4.157, 6.593], [4.038, 8.484, 6.054], [7.383, 0.137, 8.469], [5.687, 0.768, 6.66], [4.801, 7.969, 10.872], [8.259, 3.536, 13.604], [9.886, 6.146, 10.641], [10.448, 8.305, 9.135], [4.646, 1.008, 9.815], [7.529, 5.136, 10.901], [1.365, 6.654, 7.783], [8.922, 6.267, 8.214], [8.237, 8.168, 10.226], [2.308, 7.698, 10.045], [2.509, 8.99, 6.16], [10.15, 9.186, 11.82], [2.26, 10.498, 5.635], [3.271, 1.236, 10.571], [4.19, 7.248, 8.431], [8.236, 1.189, 9.337], [9.948, 6.637, 5.868], [6.011, 10.142, 7.802], [7.526, 5.428, 6.173], [3.812, 7.057, 9.978], [5.747, 3.474, 6.575], [5.86, 7.282, 13.148], [4.978, 2.168, 7.115], [1.154, 2.006, 17.139], [2.534, 3.098, 12.314], [4.911, 2.234, 8.758], [9.001, 5.64, 6.722], [7.636, 9.191, 12.602], [5.216, 6.1, 6.535], [1.629, 1.094, 8.059], [2.04, 1.848, 11.434], [0.963, 3.523, 8.222], [7.41, 7.787, 13.398], [9.338, 7.187, 9.494], [4.541, 8.054, 12.476], [6.128, 2.052, 12.075], [8.62, 9.359, 11.297], [3.881, 5.536, 10.529], [9.113, 3.127, 14.921], [5.13, 1.76, 13.317], [6.573, 4.87, 8.628], [2.074, 9.091, 7.713], [10.126, 0.166, 14.038], [5.862, 0.94, 10.915], [1.512, 0.599, 12.3], [4.417, 9.621, 12.773], [0.534, 9.981, 12.914], [6.244, 4.941, 7.021], [4.938, 7.596, 7.063], [1.471, 7.997, 8.708], [6.199, 8.6, 7.335], [1.042, 6.544, 6.184], [1.518, 5.007, 5.9], [0.704, 3.779, 6.62], [10.356, 8.924, 20.239], [2.783, 7.49, 15.818], [6.798, 6.443, 22.569], [10.298, 3.92, 22.38], [4.881, 6.291, 18.866], [8.548, 5.328, 22.862], [8.544, 9.207, 24.315], [7.458, 9.325, 18.45], [6.798, 3.919, 22.378], [8.689, 7.668, 20.524], [3.298, 6.442, 22.571], [10.512, 10.191, 18.584], [5.047, 5.329, 22.861], [1.546, 0.08, 22.847], [8.551, 6.768, 24.382], [8.54, 10.228, 20.622], [10.297, 1.2, 22.561], [3.045, 10.259, 18.72], [4.998, 7.851, 20.276], [8.775, 4.969, 20.581], [4.738, 5.257, 20.535], [5.045, 9.208, 24.319], [5.048, 6.767, 24.384], [1.542, 5.139, 20.719], [6.795, 9.171, 22.366], [5.046, 3.954, 24.33], [10.298, 6.446, 22.56], [5.045, 1.512, 24.376], [10.298, 9.174, 22.364], [6.798, 7.918, 23.952], [3.527, 9.107, 16.937], [5.081, 10.277, 20.636], [3.298, 9.169, 22.365], [8.764, 6.171, 19.003], [10.419, 3.751, 20.349], [1.653, 2.602, 20.393], [5.224, 10.293, 17.628], [1.546, 5.328, 22.86], [10.298, 7.916, 23.946], [1.548, 3.954, 24.332], [1.547, 1.512, 24.378], [4.156, 4.812, 14.665], [3.298, 7.917, 23.952], [3.297, 1.195, 22.56], [3.19, 7.631, 18.517], [5.031, 1.235, 19.229], [10.298, 2.662, 23.959], [6.797, 2.661, 23.958], [4.809, 2.484, 20.686], [1.499, 1.191, 18.982], [8.546, 3.954, 24.334], [0.836, 4.613, 15.993], [3.296, 3.918, 22.376], [3.016, 5.003, 18.493], [10.536, 4.868, 18.632], [5.046, 0.079, 22.846], [1.543, 6.767, 24.382], [6.797, 1.195, 22.563], [8.507, 0.783, 18.821], [3.399, 3.723, 20.262], [8.547, 1.512, 24.38], [3.287, 8.981, 20.296], [1.495, 10.344, 20.726], [1.602, 7.794, 20.518], [10.361, 7.436, 18.692], [1.546, 9.207, 24.318], [1.546, 6.352, 19.082], [8.547, 0.082, 22.846], [6.86, 6.743, 19.013], [4.737, 9.819, 15.278], [6.908, 8.567, 20.326], [3.297, 2.661, 23.956], [7.04, 4.51, 14.058], [2.93, 3.51, 16.548], [6.606, 9.405, 16.663], [2.149, 10.163, 16.105], [1.329, 7.335, 14.652], [9.879, 2.125, 19.366], [3.901, 4.808, 12.574], [9.749, 3.84, 16.659], [8.48, 5.308, 16.952], [10.573, 8.173, 15.736], [6.158, 5.788, 15.568], [5.469, 7.844, 16.909], [3.829, 0.508, 14.106], [8.486, 6.755, 12.775], [3.39, 6.974, 12.885], [8.642, 0.632, 16.827], [10.519, 10.446, 16.128], [7.476, 7.679, 15.005], [3.432, 2.372, 18.506], [5.334, 5.033, 17.258], [6.852, 1.773, 18.827], [3.809, 1.998, 15.573], [9.314, 4.302, 12.601], [1.593, 8.91, 13.576]]}, "run_times": ["melt and quench of 2 cells with the learned potential PET-MAD, 64 runs (168 atoms): 3,313 to 7,117 s each on 4 vCPUs (AMD EPYC).", "r²SCAN relaxation, 127 runs (168 atoms): 425 to 18,325 s each on 16 vCPUs (AMD EPYC, Intel Xeon).", "HSE06 single point, 4 runs (168 atoms): 764 to 3,109 s each on 16 vCPUs (AMD EPYC, Intel Xeon)."]}